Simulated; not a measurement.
{"step": "SiH3N(CH3)2* → N(CH3)2* + SiH3*", "covered_by": "C6H6*, 3 in the cell, or 1.8 a nm²", "abbreviations": {"C6H6": "benzene, C6H6"}, "face": "tetragonal MoSi₂(112)", "about": "Part of a network of reactions for the thermal atomic layer deposition of MoSi2 on itself. The slab was cut from the crystal at rev-vdW-DF2's lattice (a = 3.215, c = 7.867 Å), and is 8.3 Å thick, with its lowest 57% of atoms held and Si outermost. In rev-vdW-DF2 it had the lowest surface energy of 19 endings of 9 low-index faces that aren't polar, each in its smallest cell, at chemical potentials midway between those of the film's equilibria with its two neighbouring solids. In rev-vdW-DF2's tests of this slab with Cl, CO and an adatom, a finer k-mesh than the energies' moved an energy of adsorption by up to 0.02 eV (1.8%), a wider cell (where the site was the same) by 0.03 eV (2.3%), and more held layers by 0.09 eV (7.4%), where the percentages are of those energies' mean size. Its outer atoms shift off their symmetric places, in patterns that lie within 0.02 eV a cell of one another. The film is taken to be this form of the crystal, though it may grow in another, or be amorphous.", "method": "Plane-wave PAW DFT in our DFT code. rev-vdW-DF2 made the structures and vibrations, from starts that learned potentials proposed, and r²SCAN+rVV10, optB88-vdW and RPBE are single points on those structures. optB88-vdW is close kin to rev-vdW-DF2, so their agreement shows little. RPBE has no dispersion, so it binds large fragments too weakly, to the slab and to each other. A star marks what is adsorbed. Energies are electronic, with no zero-point energy unless they say so. PET-MAD ran with D3 dispersion. The slab is Mo32Si80, with its lowest 64 atoms held, in a cell of 1.65 nm² by 25 Å, with a dipole correction. Its k-mesh is 2×2 shifted for structures and 2×2 shifted for energies, which are extrapolated from a Gaussian smearing of 0.2 eV. Each energy had a search for lower electronic states. rev-vdW-DF2's also tested for a magnet, and the other methods have spin only where it found one. In a bond or a structure the slab's atoms are marked (s) and the layer's (l), and z is from the slab's highest atom under the layer alone. Atoms count as bonded within 1.22 times the sum of their covalent radii plus 0.1 Å, and hollows of different stacking aren't told apart. Wavenumbers are with the slab held still, so by the reduced mass the stretch of a bond to one of its atoms is too low, by up to about half where that atom is much the lighter. The layer is held still too, so the stretch of a heavy atom's bond to one of its light atoms can be several times too low. The layer's copies are spectators, and whatever the equation names is added to them. Every structure has that same count, which stay whole on the slab but are arranged anew, and its energy is taken against the layer alone, as its own search arranged it, which needn't be the lowest way. What is added can squeeze the spectators into the rest of a small cell, which can cost more than on a wide face at this coverage. Only a metal atom that is added, bare or in a complex, may bond to spectators, and not if one of its ligands is their like. Any other bond to one counts as another species, and so as another step. Whether such a layer would form, or last at a process's temperature, isn't tested here. Each reactant and product is at its lowest found, in a cell of its own with the whole layer. But SiH3N(CH3)2* was sought by landing the free molecule, so a lower form may lie behind a barrier. A path may pass through such a form, and the values still count from the given one.", "the_layer_alone_in_rev-vdW-DF2": {"copies_by_their_bonds": {"C to 1 Si (×2)": 3}}, "search": "The learned potential PET-MAD began 18 scans and 40 guesses with the bonds half made, tried tops in 96 further arrangements of the spectators, and refined the lowest. DFT tried 2 of its lowest paths, and a lower one may exist. Moves between sites, of the spectators too, are taken to be faster than the step.", "known_errors": ["Against 15 barriers of small molecules on Ru, Rh, Ir and NiAl, derived from measurements (three are those of functionals that match molecular beams, one of them RPBE), the mean absolute error was 0.41 eV (46% of the mean size) in rev-vdW-DF2, 0.50 (55%) in r²SCAN+rVV10, 0.35 (39%) in optB88-vdW and 0.16 (18%) in RPBE. On average rev-vdW-DF2 put the 7 from the gas 0.56 eV (77%) too low, the 5 splittings on the surface 0.29 eV (31%) too low and the 3 recombinations 0.28 eV (22%) too high. In rev-vdW-DF2, 29 differences between them of over 0.2 eV (0.87 on average) were 58% off, and 86% had the right sign. So rev-vdW-DF2 missed our pass mark (0.2 eV and 25%, with differences under 50% off and 85% right in sign). RPBE met it. Trends between faces are barely tested. No measured case had a halogen, a precursor or a large ligand, or was on Mo or a silicide.", "That check is of clean faces. Among spectators only two values were checked, water's binding among O on Ru and CO's barrier to burning among O on Rh (with 0.44 of a layer, against the measured 0.5), and the mean absolute error was 0.18 eV (20% of the mean size) in rev-vdW-DF2, 0.33 (37%) in r²SCAN+rVV10, 0.18 (21%) in optB88-vdW and 0.27 (30%) in RPBE. These are too few for a pass.", "A lower arrangement may exist. A fragment that is no step's reactant has seldom had such a start.", "Of 161 random states and tops on covered faces, a search twice as long from another seed found one lower by over 0.1 eV for 29 (18%), by 1.12 eV at most, and only a higher one for 25. It found one for 1 of the 2 that had none.", "In 14 random cases with no spin in the narrower cells, VASP's r²SCAN+rVV10 gave the saddles' heights over their two ends within 0.008 eV of this program's on average (1.0% of their mean size), and 0.04 eV at worst."], "outcome": "The top is a saddle that was converged on DFT's forces, with a negative curvature along its mode. DFT relaxations from its two sides gave the structures before and after it. Those could stop at 0.05 eV/Å, so either may be a shelf and no true minimum.", "top_above_the_reactants_eV": {"covered": {"rev-vdW-DF2": 1.03, "r²SCAN+rVV10": 1.14, "optB88-vdW": 1.17, "RPBE": 1.17, "range": "0.14 eV, 12% of their mean size (0.14 eV without RPBE)"}, "clean": {"rev-vdW-DF2": 0.44, "r²SCAN+rVV10": 0.5, "optB88-vdW": 0.47, "RPBE": 0.41}}, "top_above_the_free_molecule_eV": {"covered": {"rev-vdW-DF2": 0.25, "r²SCAN+rVV10": 0.28, "optB88-vdW": 0.29, "RPBE": 1.78, "range": "1.53 eV, 235% of their mean size (0.04 eV without RPBE)", "signs": "agree"}, "clean": {"rev-vdW-DF2": -0.84, "r²SCAN+rVV10": -0.88, "optB88-vdW": -0.83, "RPBE": 0.19}}, "rise_of_the_top_from_the_clean_face_eV": {"rev-vdW-DF2": 1.09, "r²SCAN+rVV10": 1.15, "optB88-vdW": 1.12, "RPBE": 1.59, "range": "0.50 eV, 40% of their mean size (0.06 eV without RPBE)", "signs": "agree"}, "rates": {"about": "By transition-state theory, at kT/h over the highest in free energy of the top and the two sides, with no tunnelling, diffusion or count of equivalent paths. Where two fragments meet, a constant is per site, and is to be multiplied by both coverages. The adsorbate's atoms vibrate harmonically on a rigid slab, with imaginary modes and those under 50 cm⁻¹ raised to that, which understates the entropy of what is loosely bound. They leave out the layer's own vibrations and the entropy of its arrangements. The products apart have no energy here, so no rise to them is counted.", "°C": [200, 300, 400], "forward": {"rev-vdW-DF2_zero_point_change_to_the_top_eV": -0.08, "rev-vdW-DF2_prefactor_over_the_top_at_300_°C_per_s": "5.0e+12", "log10_rate_constant_per_s": {"rev-vdW-DF2": [2.5, 4.4, 5.6], "r²SCAN+rVV10": [1.3, 3.4, 4.8], "optB88-vdW": [1.1, 3.1, 4.6], "RPBE": [1.0, 3.1, 4.6], "range": [1.5, 1.3, 1.0], "range_without_RPBE": [1.4, 1.3, 1.0]}}, "from_the_gas": {"about": "Of an ideal gas that is trapped at every collision, and then either leaves or takes this step, on 15 sites a nm². It assumes a free way to where the path begins, which may be a ready hole in the layer, so the real chance may be orders of magnitude lower.", "collisions_per_site_and_s_at_10_Pa": [9300.0, 8500.0, 7800.0], "log10_chance_per_collision_if_the_way_in_is_free": {"rev-vdW-DF2": [-8.6, -8.0, -7.6], "r²SCAN+rVV10": [-8.9, -8.2, -7.7], "optB88-vdW": [-9.1, -8.4, -7.9], "RPBE": [-24.9, -21.5, -19.0], "range": [16.3, 13.5, 11.4], "range_without_RPBE": [0.5, 0.4, 0.3]}}}, "in_rev-vdW-DF2": {"apart": {"SiH3N(CH3)2*": "N to 1 Si", "SiH3*": "Si to 1 Si"}, "along_the_path": {"before": {"eV_against_the_top_on_the_structures_mesh": -0.66, "parting_N5–Si10_Å": 1.82, "bonded": "N to 1 Si"}, "top": {"eV_against_the_top_on_the_structures_mesh": 0.0, "parting_N5–Si10_Å": 2.35, "bonded": "N to 1 Si; Si to 1 Si"}, "after": {"eV_against_the_top_on_the_structures_mesh": -0.9, "parting_N5–Si10_Å": 4.27, "bonded": "N to 1 Si; Si to 1 Si"}}, "at_the_top": {"bonds_to_the_slab_Å": {"N5–Si(s)": [1.88], "Si10–Si(s)": [2.48]}, "own_bonds_Å": {"C1–N5": 1.47, "N5–C6": 1.47, "N5–Si10": 2.35, "Si10–H11": 1.51, "Si10–H12": 1.51, "Si10–H13": 1.51}, "bader_charge_e": -0.49, "bader_charges_e": {"C1": 0.3, "N5": -1.35, "C6": 0.3, "Si10": 2.13}, "work_function_eV": {"the_layer_alone": 4.27, "with_it": 4.18}, "wavenumbers_cm-1": "187i 88 112 131 163 189 199 226 253 287 344 397 403 494 769 810 872 920 988 1026 1067 1118 1126 1192 1378 1403 1418 1429 1432 1447 1918 1998 2022 2892 2919 2959 2982 2992 2995", "to_the_nearest_spectators_Å": ["H2–H(l) 1.96", "H3–H(l) 2.51", "Si10–H(l) 3.03"], "structure_Å": "C1 0.00 0.00 2.55; H2 -0.99 -0.46 2.39; H3 -0.05 1.04 2.20; H4 0.22 0.01 3.63; N5 1.08 -0.70 1.84; C6 1.48 -1.93 2.54; H7 1.72 -1.70 3.59; H8 0.69 -2.70 2.51; H9 2.38 -2.35 2.06; Si10 2.89 0.80 1.77; H11 3.27 1.16 3.19; H12 3.61 -0.52 1.55; H13 1.70 1.69 1.53; Si(s) 0.71 -0.99 0.01; Si(s) 4.17 1.91 -0.05; H(l) -1.80 -2.25 2.45; H(l) -2.39 1.92 2.50; H(l) 2.39 3.78 1.77"}}, "notes": ["Some of the clean face's values are from a cell of another width.", "In RPBE the reactant lies above the free molecule at this structure, so barriers and rates from that state mean little there."], "doubts": ["The barrier to getting through the layer from the gas has no estimate here, and may be what limits this step.", "Some of these results are doubtful; see the notes after them."], "notes_on_the_results": {"doubts": ["In rev-vdW-DF2 1 of 4 starts of SiH3N(CH3)2* didn't stay as they were. The lowest of those bonded to a spectator, or changed or pushed off one, 0.16 eV below the given state, which may be short-lived.", "In rev-vdW-DF2 1 of 4 starts of SiH3* didn't stay as they were. The lowest of those bonded to a spectator, or changed or pushed off one, 0.07 eV below the given state, which may be short-lived.", "The top, with the layer, moves an atom of the slab by about 0.76 Å, so it doesn't simply lie on the face as that was cut."]}, "run_times": ["a search for a fragment's layers with the learned potential PET-MAD (172 atoms): 1,796 s on 16 vCPUs (AMD EPYC).", "anneals by molecular dynamics, and relaxations with a learned potential, and not DFT (148 atoms): 67 s on one shared H100.", "relaxations with a learned potential, and not DFT (148 atoms): 3 s on one shared H100.", "rev-vdW-DF2 relaxation of a slab in our DFT code, 4 runs (148 atoms): 180 to 809 s each on 16 vCPUs (AMD EPYC).", "rev-vdW-DF2 single point on a slab in our DFT code, with a search for lower electronic states, 3 runs (148 to 161 atoms): 31 to 280 s each on 16 vCPUs (AMD EPYC).", "a search for a fragment's poses with the learned potential PET-MAD (125 atoms): 929 s on 16 vCPUs (AMD EPYC).", "a search for a step's saddles with the learned potential PET-MAD, 2 runs (125 to 161 atoms): 1,924 to 3,591 s each on 16 vCPUs (AMD EPYC).", "a search for a fragment's poses among spectators with the learned potential PET-MAD (161 atoms): 1,442 s on 16 vCPUs (AMD EPYC).", "rev-vdW-DF2 search for a saddle and its ends in our DFT code, with the learned potential PET-MAD choosing the steps (161 atoms): 1,768 s on 16 vCPUs (Intel Xeon).", "r²SCAN+rVV10 single point on a slab in our DFT code, with a search for lower electronic states, 2 runs (148 to 161 atoms): 110 to 307 s each on 16 vCPUs (AMD EPYC, Intel Xeon).", "optB88-vdW single point on a slab in our DFT code, with a search for lower electronic states, 2 runs (148 to 161 atoms): 46 to 102 s each on 16 vCPUs (AMD EPYC, Intel Xeon).", "RPBE single point on a slab in our DFT code, with a search for lower electronic states, 2 runs (148 to 161 atoms): 46 to 77 s each on 16 vCPUs (AMD EPYC, Intel Xeon).", "rev-vdW-DF2 force constants of an adsorbate by finite differences in our DFT code, 3 runs (161 atoms): 645 to 779 s each on 16 vCPUs (AMD EPYC, Intel Xeon)."]}